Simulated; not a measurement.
{"formula": "HfZrP2", "space_group": "P6_3mc", "property": "Bader charges", "method": {"name": "r²SCAN, with Bader's analysis of the density", "program": "our DFT code", "known_error": "In our tests on over 100 crystals, our DFT code's and VASP's mean charges of an element differed by 0.01 e in the median, and by about 0.3 e at most, in perchlorates, where our DFT code's match a calculation with all the electrons."}, "notes": ["Sites are numbered by element in the order of the structure's list, and are given only where an element's atoms differ by 0.05 e or more.", "A Bader charge is not an oxidation state: in a salt it's usually smaller, and in an alloy it also counts how the atoms share the space.", "Our own script averages the atoms' charges, and gives any maximum of the density on a bond between two like atoms of a non-metal or metalloid to those atoms.", "Electrons between the atoms, as in an electride, count as an atom's unless the density has a maximum there.", "The values leave out spin–orbit coupling."], "values": {"mean_charges_e": {"Hf": 1.78, "Zr": 1.7, "P": -1.74}, "charges_of_unlike_sites_e": {"P1": -1.87, "P2": -1.62}, "mean_basin_volumes_Å3": {"Hf": 13.2, "Zr": 13.6, "P": 23.2}}, "structure": {"cell": {"a": 3.688, "c": 12.46}, "sites": [["Hf", "2b", "1/3", "2/3", 0], ["Zr", "2b", "1/3", "2/3", 0.2677], ["P", "2a", 0, 0, 0.386], ["P", "2b", "1/3", "2/3", 0.6314]], "relaxed_in": "r²SCAN", "starting_structure": "a calculated one from the Open Quantum Materials Database"}, "ground_state": {"method": "r²SCAN", "program": "our DFT code", "energy_above_hull_meV_per_atom": 0, "magnetic_order": "none"}, "run_times": {"this_property": ["Our DFT code, r²SCAN single point with Bader charges (8 atoms, 784 k-points): 24 s on 4 vCPUs (AMD EPYC)."]}}